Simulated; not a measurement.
{"formula": "Cs2CeAg2S4", "space_group": "C2/m", "property": "orbital make-up of the electronic states", "method": {"name": "r²SCAN+rVV10, with Löwdin's projections of the states", "program": "our DFT code", "known_error": "In our tests on 61 crystals, our DFT code and VASP agreed within 0.05 eV on a centre and 1 point on a share nine times in ten, but another choice of orbitals often changes a share by 10 to 60% of itself, and typically moves a centre by 0.1 eV, or by 0.3 for an early metal's d and 0.7 for a metal's p."}, "notes": ["Our DFT code projects the states on free atoms' orbitals, made orthogonal by Löwdin's method, and our own script averages over energy, so counts and shares are approximate.", "A shell's centre is the mean energy of the middle 80% of its filled states, over all its element's atoms, and its marks are the means around their 10% and 90% points. Its count includes its share of the bonds, so a formally empty shell has one too.", "Energies are from the valence-band top, and states are counted down to −12 eV, or −17 for Cs 5p, Ce 5d and S 3p. A shell may have gaps between its marks, so its centre is a mean and needn't be a level. Weight in a distant band can pull a mark far out, and the centre too.", "The shares of the highest filled and the lowest empty state are means over any states that are degenerate with them. Those within 0.3 eV can differ, since a flatter band nearby can outweigh that state.", "The rest of the states lies in shells that aren't named, such as most elements' outer s, or in no orbital, as between the atoms. Most metals' empty p shells aren't projected on, so their neighbours' counts and shares take in part of that weight.", "The empty d shell of Cs isn't projected on, so the other atoms' shares take in part of that weight.", "The d shell of Ce is wide enough to take in part of the neighbours' states, so its weight in the filled states can be too high.", "These states are calculated without spin–orbit coupling, which would split Ce 4f and Cs 5p.", "The remaining notes are on the crystal's structure and ground state.", "r²SCAN leaves the 4f electron of trivalent Ce at the Fermi level, which can make an insulator a metal. A partly filled 4f shell has several states in r²SCAN, and a calculation can end in one that is up to 0.1 eV per atom above the lowest.", "r²SCAN+rVV10 puts Cu's and Ag's filled d levels too high, so such a compound's gap is typically 0.6 to 1.1 eV too narrow, and can close."], "caution": "The crystal's structure or ground state is in some doubt; see the notes after the results.", "structure": {"cell": {"a": 15.121, "b": 4.175, "c": 8.112, "beta": 108.63}, "sites": [["Cs", "4i", 0.1372, 0, 0.5651], ["Ag", "4i", 0.3208, 0, 0.0193], ["Ce", "2a", 0, 0, 0], ["S", "4i", 0.1886, 0, 0.1724], ["S", "4i", 0.4871, 0, 0.2202]], "relaxed_in": "r²SCAN+rVV10", "starting_structure": "a calculated one from the Alexandria database"}, "values": {"filled_shells": {"Cs 5p": {"electrons_per_atom": 6.0, "centre_eV": -8.48, "lower_mark_eV": -8.9, "upper_mark_eV": -8.0}, "Ag 4d": {"electrons_per_atom": 9.8, "centre_eV": -3.61, "lower_mark_eV": -4.6, "upper_mark_eV": -1.4}, "Ce 5d": {"electrons_per_atom": 2.1, "centre_eV": null, "lower_mark_eV": null, "upper_mark_eV": -1.4}, "Ce 4f": {"electrons_per_atom": 1.0, "centre_eV": -1.1, "lower_mark_eV": -2.3, "upper_mark_eV": -0.5}, "S 3p": {"electrons_per_atom": 4.8, "centre_eV": -2.23, "lower_mark_eV": -4.3, "upper_mark_eV": -0.7}}, "shares_within_0.3_eV_of_the_valence_band_top_percent": {"S 3p": 63, "Ag 4d": 25, "Ce 4f": 7, "Ce 5d": 3, "the rest": 3}, "shares_within_0.3_eV_of_the_conduction_band_bottom_percent": {"Ce 4f": 97, "S 3p": 2, "Ce 5d": 1, "the rest": 1}, "shares_of_the_highest_filled_state_percent": {"S 3p": 61, "Ag 4d": 23, "Ce 4f": 15, "the rest": 1}, "shares_of_the_lowest_empty_state_percent": {"Ce 4f": 99, "S 3p": 1, "the rest": 1}}, "ground_state": {"method": "r²SCAN+rVV10", "program": "our DFT code", "energy_above_hull_meV_per_atom": 0, "magnetic_order": "none"}, "notes_on_the_results": {"notes": ["Part of Ce 5d lies far down, among the s bands, which pull its lower mark down to −12.1 eV, and can pull its centre too, which comes out at −3.81 eV, so neither is given as a value.", "The highest energy at which Cs 5p holds most of the states is −8.03 eV, and the next band begins 3.20 eV above that.", "The remaining notes are on the crystal's structure and ground state.", "Its Ce comes out tetravalent, with no moment, which is doubtful in a compound without N, O, F or Cl: in our tests Ce was trivalent in all 30 such compounds that had a gap and a measured structure, though most of their formulas ask for that. So the real crystal, if it exists, may have moments on Ce, and then a narrower gap or none, whatever the method's usual error."]}, "run_times": {"this_property": ["Our DFT code, r²SCAN+rVV10 single point with density of states (9 atoms, 196 k-points, 1,568-point k-mesh for the density of states): 48 s on 16 vCPUs (Intel Xeon)."]}}